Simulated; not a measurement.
{"formula": "Ca2CuO2I", "space_group": "R-3m", "property": "refractive index and optical absorption", "method": {"name": "r²SCAN by independent particles, moved to HSE06's gap, without excitons, local fields, phonons or spin–orbit coupling", "program": "dft", "known_error": "In our tests on 54 crystals with direct gaps over 1.2 eV, it missed the refractive index measured below the gap by 3% on average, while Abbe numbers were about a quarter too high, and absorption near the edge was often only half the measured."}, "notes": ["If p, d or f levels of I form a band edge, spin–orbit coupling mixes them, which can brighten a weak or forbidden transition, though not one that parity forbids.", "The onsets share the error of HSE06's gap. In our tests on 80 compounds of Cu or Ag, HSE06 missed the measured gap by 0.35 eV on average, and was usually too narrow.", "Coordinates of k are in the reciprocal axes of the conventional cell.", "The remaining notes are on the crystal's structure and ground state.", "r²SCAN binds monovalent Cu in oxides too weakly against divalent Cu and the metal, by about 0.1 eV for each Cu atom in our test against measurement. So it makes Cu₂O unstable against CuO and Cu, though the real one is stable. r²SCAN binds monovalent Cu in halides too weakly against divalent Cu and the metal, by 0.3 to 0.5 eV for each Cu atom in our tests against measurement. So it makes the real CuCl, CuBr and CuI unstable, and halides with less Cu too stable.", "r²SCAN puts Cu's and Ag's filled d levels too high, so such a compound's gap is typically 0.8 to 1.5 eV too narrow, and can close.", "With spin–orbit coupling a gap in r²SCAN is usually too narrow, so it needn't be nearer the real one than the gap without."], "caution": "Some of these results are doubtful; see the notes after them.", "values": {"refractive_index_at_long_wavelengths": 2.01, "electronic_permittivity": 4.05, "refractive_index_at_589_nm": 2.09, "refractive_index_at_589_nm_by_polarisation": {"across c": 2.11, "along c": 2.04}, "birefringence_at_long_wavelengths": 0.046, "birefringence_at_589_nm": 0.071, "abbe_number": 17, "onset_of_direct_absorption_at_1_per_μm_eV": 3.88, "onset_above_band_gap_eV": 0.33, "onset_of_direct_absorption_at_10_per_μm_eV": 4.07, "direct_absorption_at_589_nm_per_μm": 0, "efficiency_of_an_ideal_solar_cell_0.5_μm_thick_by_direct_absorption_percent": 0.1}, "structure": {"cell": {"a": 3.851, "c": 28.872}, "sites": [["Ca", "6c", 0, 0, 0.2512], ["Cu", "3a", 0, 0, 0], ["O", "6c", 0, 0, 0.0623], ["I", "3b", 0, 0, 0.5]], "relaxed_in": "r²SCAN", "starting_structure": "a calculated one from the Alexandria database"}, "ground_state": {"method": "r²SCAN", "program": "dft", "energy_above_hull_meV_per_atom": 65, "magnetic_order": "none"}, "notes_on_the_results": {"notes": ["Every transition is moved up by 0.82 eV, which makes the least direct gap 3.81 eV, as in HSE06. The band gap in HSE06 is 3.55 eV, and without phonons nothing is absorbed between the two.", "The transition across r²SCAN's least direct gap, at the zone-boundary point k = (0.5, 0, 0.5), is weak: its Kane energy 2|p|²/m is 0.03 eV, as a mean over polarisations (0.04 across c and 0.00 along c). The first transition at that point whose mean Kane energy is 1 eV or more lies 0.31 eV higher.", "The polarisations' onsets lie close together: their spread, from where one reaches 1 per μm to where all do, is 0.01 eV.", "Up to 11 eV, the mean ε₂, smoothed by 0.1 eV, has peaks of 4.8 at 4.5 eV and 7.0 at 8.5 eV.", "Spin–orbit coupling, which is left out, narrows the least direct gap by 0.40 eV, and may move the onsets by as much. A solar cell's efficiency could be far from this one."]}, "run_times": {"this_property": ["HSE06 single point with band energies (6 atoms, 100 k-points, bands at 2 k-points): 18 s on 16 vCPUs (Intel Xeon).", "r²SCAN single point with independent-particle optics (6 atoms, 169 k-points, 69 bands, k·p interpolation between the k-points): 21 s on 4 vCPUs (Intel Xeon).", "r²SCAN single point with independent-particle optics (6 atoms, 169 k-points, 1 k-point for the optics, 22 empty bands): 9 s on 4 vCPUs (Intel Xeon).", "Together these used 6.8 vCPU-minutes."]}}